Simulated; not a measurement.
{"formula": "Sr3La2CoFe4O15", "space_group": "R-3m", "property": "band gap", "method": {"name": "HSE06, without phonons or spin–orbit coupling", "program": "dft", "known_error": "In our tests HSE06 and r²SCAN disagreed on which magnets are half-metals, as on Co₂MnSi and Co₂FeSi, and we have no test of one spin's gap against measurement."}, "notes": ["HSE06 exaggerates a metal's splitting of the spins, and can make a half-metal of one that really has no such gap, or no moments.", "The calculation keeps the crystal's symmetry, so it could miss a gap that needs orbitals or charges to order, or atoms to pair.", "The remaining notes are on the crystal's structure and ground state.", "r²SCAN+U can choose the wrong magnetic order, or give one to a crystal that really has none."], "caution": "Some of these results are doubtful; see the notes after them.", "values": {"band_gap_eV": 0.0, "gap_of_one_spin_eV": 2.37, "sizes_of_the_largest_moments_within_atomic_spheres_μB": {"Fe": 3.71, "Co": 1.78}}, "structure": {"cell": {"a": 5.464, "c": 33.501}, "sites": [["Sr", "3a", 0, 0, 0], ["Sr", "6c", 0, 0, 0.1989], ["La", "6c", 0, 0, 0.4019], ["Co", "3b", 0, 0, 0.5], ["Fe", "6c", 0, 0, 0.1012], ["Fe", "6c", 0, 0, 0.3], ["O", "9e", 0.5, 0, 0], ["O", "18h", 0.1629, 0.8371, 0.5347], ["O", "18h", 0.1665, 0.8335, 0.733]], "relaxed_in": "r²SCAN+U (U = 2.3 eV on Co and 2.5 eV on Fe)", "starting_structure": "a calculated one from the Materials Project"}, "ground_state": {"method": "r²SCAN+U", "program": "dft", "energy_above_hull_meV_per_atom": 8, "band_gap_eV": 0.0, "magnetic_order": "ferromagnetic"}, "notes_on_the_results": {"notes": ["It is a half-metal in HSE06: the minority spin has a gap of 2.37 eV, with the Fermi level about 1.4 eV above the gap's lower edge.", "HSE06's state is the lower of two that were found with the d or f orbitals filled differently, by 15 meV per atom.", "In r²SCAN+U it is a half-metal too.", "The remaining notes are on the crystal's structure and ground state.", "The Co and Fe ions lie on a symmetry axis and, by a rough count from the net moment, may have their d level partly filled, and no run started from a Jahn–Teller distortion that alternates from ion to ion. So r²SCAN+U could have missed a gap that needs such a distortion, or an order of the orbitals or charges.", "The crystal comes out as a metal with its U, which suits insulators: a U favours moments, and an order of charges or orbitals that would open a gap can be missed."]}, "run_times": {"this_property": ["HSE06 single point with band energies, 2 runs (25 atoms, 50 k-points, bands at 7 k-points, spin-polarised): 9.3 to 9.9 min each on 16 vCPUs (AMD EPYC).", "PBEsol+U single point, 6 runs (25 atoms, 16 k-points, spin-polarised): 12 to 38 s each on 4 vCPUs (AMD EPYC), summing to 2.3 min.", "PBEsol+U search for the lowest filling of the orbitals (25 atoms, 16 k-points, spin-polarised, light settings): 1.9 min on 4 vCPUs (AMD EPYC).", "Together these used 5.4 vCPU-hours."]}}